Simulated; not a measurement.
{"formula": "Sc4InSnN", "space_group": "Cmcm", "property": "Mössbauer parameters", "of": {"nucleus": "119Sn"}, "method": {"name": "r²SCAN", "program": "dft", "known_error": "In our tests its isomer shifts missed 27 measured ones by 0.12 mm/s on average, and its splittings were typically a quarter off, and too large for tin(II)."}, "notes": ["The parameters are for atoms at rest. Velocities are for the γ ray of 23.87 keV. The splitting has the sign of eQVzz, for the excited level's tabulated quadrupole moment Q of −132 mb (Stone, IAEA, INDC(NDS)-0833, 2021).", "The isomer shift is against CaSnO₃ or SnO₂, from the density at the nucleus by a straight line that is fitted to the measured shifts of 27 sites. How well it ranks similar crystals hasn't been tested.", "Spin–orbit coupling is left out, which can move the gradients at and beside In and Sn. In our tests it moved some heavy elements' by next to nothing, and Bi's in Bi₂Se₃ by over half."], "caution": "The crystal's structure or ground state is in some doubt; see the notes after the results.", "values": {"sites": {"Sn": {"isomer_shift_mm_per_s": 1.77, "quadrupole_splitting_mm_per_s": 0.33, "Vzz_1e21_V_per_m2": -4.0, "asymmetry": 0.02, "Vzz_axis": "along b (towards a neighbouring Sc)"}}}, "structure": {"cell": {"a": 6.184, "b": 15.023, "c": 6.184}, "sites": [["Sc", "4c", 0, 0.0954, 0.25], ["Sc", "4c", 0, 0.4052, 0.25], ["Sc", "8d", 0.25, 0.25, 0], ["In", "4c", 0, 0.6072, 0.25], ["Sn", "4c", 0, 0.8935, 0.25], ["N", "4c", 0, 0.2498, 0.25]], "relaxed_in": "r²SCAN", "starting_structure": "a calculated one from the Alexandria database"}, "ground_state": {"method": "r²SCAN", "program": "dft", "energy_above_hull_meV_per_atom": 40, "magnetic_order": "none"}, "notes_on_the_results": {"notes": ["By Löwdin's projections, Sn's valence shell holds 1.45 s and 3.48 p electrons, of which the p orbital along the axis of Vzz holds 1.20 electrons, and the two across it 1.14 each on average. These counts move charge from anions to cations, so they compare only between sites with like neighbours, and to about 0.03 electron. In our tests an imbalance of under 0.2 electron followed the gradient poorly. In a few test crystals an s electron was worth about +3.6 mm/s of shift, and a p electron −0.4.", "The remaining notes are on the crystal's structure and ground state.", "The ground state's bands, in r²SCAN, touch or overlap only slightly, and that functional can close a real gap."]}, "run_times": {"this_property": ["r²SCAN single point with electric field gradients, 2 runs (14 atoms): 10 s (320 k-points) and 26 s (756 k-points) on 16 vCPUs (AMD EPYC).", "r²SCAN single point (14 atoms, 320 k-points): 14 s on 16 vCPUs (AMD EPYC).", "Together these used 13 vCPU-minutes."]}}